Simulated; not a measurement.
{"formula": "Ca3Se2S", "space_group": "Immm", "property": "band gap", "method": {"name": "HSE06, without phonons or spin–orbit coupling, but for the values that name the coupling", "program": "dft", "known_error": "In our tests on 150 semiconductors to which it gave 1 to 4 eV, HSE06 missed the measured gap by 0.3 eV on average, and was up to about 1 eV too narrow in ionic ones."}, "notes": ["HSE06's band edges were sought on its k-mesh, at points where the ground state's bands lie at or near their edges, and where its own levels pointed to a narrower gap. So a place that symmetry doesn't fix is usually taken from those bands, and is only rough.", "In our tests on 16 gaps under 4 eV, HSE06 with the coupling was 0.2 eV narrower than measured on average, and it can be 1 eV narrower in an ionic crystal.", "Coordinates of k are in the reciprocal axes of the conventional cell."], "values": {"band_gap_eV": 3.03, "gap_type": "indirect", "valence_top_at": "Γ", "conduction_bottom_at": "zone-boundary point k = (0.5, 0, 0.5)", "least_direct_gap_eV": 3.73, "least_direct_gap_at": "near k = (0, 0, 0.89)", "band_gap_with_spin_orbit_eV": 2.94}, "structure": {"cell": {"a": 4.118, "b": 5.836, "c": 12.373}, "sites": [["Ca", "2a", 0, 0, 0], ["Ca", "4i", 0, 0, 0.3394], ["Se", "4j", 0.5, 0, 0.1677], ["S", "2d", 0.5, 0, 0.5]], "relaxed_in": "r²SCAN+rVV10", "starting_structure": "a calculated one from the Alexandria database"}, "ground_state": {"method": "r²SCAN+rVV10", "program": "dft", "energy_above_hull_meV_per_atom": 8, "band_gap_eV": 2.48, "magnetic_order": "none"}, "notes_on_the_results": {"notes": ["The gap with spin–orbit coupling is HSE06's, less the 0.09 eV that the coupling takes from the gap in r²SCAN on this structure."]}, "run_times": {"this_property": ["HSE06 single point with band energies (6 atoms, 72 k-points, bands at 2 k-points): 19 s on 16 vCPUs (AMD EPYC).", "r²SCAN single point, 2 runs (6 atoms): 8 s (64 k-points) and 10 s (243 k-points) on 4 vCPUs (AMD EPYC).", "r²SCAN single point with band energies, 3 runs (6 atoms, 64 k-points): from 7 s (bands at 23 k-points) to 12 s (bands at 92 k-points) on 4 vCPUs (AMD EPYC), summing to 27 s.", "r²SCAN+SOC single point with band energies (6 atoms, 64 k-points, with a search for the band edges over many further k-points): 9 s on 16 vCPUs (AMD EPYC).", "Together these used 10 vCPU-minutes.", "Of these, the runs added for a study of the band edges with spin–orbit coupling (methods run: r²SCAN, r²SCAN+SOC) used 5.4 vCPU-minutes.", "A calculation may also rest on runs that weren't added for it."]}}